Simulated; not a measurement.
{"formula": "Zn2SeS", "space_group": "P3m1", "property": "Seebeck coefficient against doping and temperature", "of": {"carriers": "electrons"}, "method": {"name": "Boltzmann equation at a constant relaxation time, on r²SCAN's bands with spin–orbit coupling", "program": "The DFT code and BoltzTraP2 26.3.1"}, "notes": ["BoltzTraP2 interpolated the bands from 113 k-points that symmetry leaves distinct, and misses further points near the edges by about 1 meV.", "Each mass is that of one parabolic band with as many electrons and the same conductivity or Seebeck coefficient.", "The values without an axis are for grains of all orientations side by side.", "While one sign of carrier conducts, the coefficient depends on how the relaxation time changes with energy, and not on its length. The second set of values has scattering in proportion to the density of states, which in doped crystals missed measurements by more, nearly always falling short, and sometimes had the wrong sign.", "The highest power factor is sought among the dopings of 10¹⁷ to 10²¹ per cm³ that give the coefficient the carriers' own sign, and leave the Fermi level within 0.5 eV of the gap.", "Doping only moves the Fermi level in the static crystal's bands, which is crude at 10²¹ per cm³. Phonon drag and polarons are left out, and whether the crystal can be so doped or so heated isn't calculated.", "The remaining notes are on the crystal's structure and ground state.", "The gap in r²SCAN is typically 20 to 30% too narrow, by our tests."], "caution": "Some of these results are doubtful; see the notes after them.", "structure": {"cell": {"a": 3.903, "c": 6.411}, "sites": [["Zn", "1a", 0, 0, 0], ["Zn", "1b", "1/3", "2/3", 0.4775], ["Se", "1a", 0, 0, 0.6166], ["S", "1b", "1/3", "2/3", 0.1136]], "relaxed_in": "r²SCAN", "starting_structure": "a calculated one from the Open Quantum Materials Database"}, "values": {"net_doping_per_cm3": [1e+18, 1e+19, 1e+20, 1e+21], "seebeck_coefficient_microvolt_per_K": {"300 K": [-271, -105, -28, null], "600 K": [-361, -176, -55, null], "900 K": [-417, -226, -81, null]}, "seebeck_coefficient_with_scattering_by_density_of_states_microvolt_per_K": {"300 K": [-221, -69, -10, null], "600 K": [-307, -128, -21, null], "900 K": [-359, -171, -35, null]}, "seebeck_coefficient_by_axis_microvolt_per_K": {"a": {"300 K": [-271, -105, -28, null], "600 K": [-361, -177, -56, null], "900 K": [-417, -227, -83, null]}, "c": {"300 K": [-271, -105, -27, null], "600 K": [-361, -176, -53, null], "900 K": [-415, -225, -79, null]}}, "conductivity_over_relaxation_time_1e18_per_ohm_m_s": {"300 K": [0.16, 1.5, 11, null], "600 K": [0.15, 1.4, 11, null], "900 K": [0.14, 1.3, 11, null]}, "conductivity_over_relaxation_time_by_axis_1e18_per_ohm_m_s": {"a": {"300 K": [0.15, 1.4, 11, null], "600 K": [0.14, 1.3, 11, null], "900 K": [0.13, 1.3, 11, null]}, "c": {"300 K": [0.17, 1.6, 12, null], "600 K": [0.16, 1.5, 12, null], "900 K": [0.15, 1.4, 12, null]}}, "fermi_level_above_the_conduction_band_bottom_eV": {"300 K": [-0.01, 0.09, 0.38, null], "600 K": [-0.08, 0.06, 0.37, null], "900 K": [-0.18, 0.02, 0.36, null]}, "conductivity_mass_in_electron_masses": {"300 K": [0.18, 0.19, 0.25, null], "600 K": [0.19, 0.2, 0.25, null], "900 K": [0.21, 0.21, 0.26, null]}, "seebeck_mass_in_electron_masses": {"300 K": [0.17, 0.18, 0.2, null], "600 K": [0.18, 0.18, 0.2, null], "900 K": [0.18, 0.19, 0.2, null]}, "highest_power_factor_over_relaxation_time_1e10_W_per_m_K2_s": {"300 K": 1.7, "600 K": 4.6, "900 K": 8.1}, "doping_at_that_power_factor_per_cm3": {"300 K": 6e+18, "600 K": 2e+19, "900 K": 3e+19}, "seebeck_coefficient_at_that_power_factor_microvolt_per_K": {"300 K": -135, "600 K": -135, "900 K": -138}, "gap_of_these_bands_eV": 1.98}, "ground_state": {"method": "r²SCAN", "program": "dft", "energy_above_hull_meV_per_atom": 16, "magnetic_order": "none"}, "notes_on_the_results": {"notes": ["The bands have a gap of 1.98 eV, against a gap of 2.08 eV without spin–orbit coupling.", "Within 0.3 eV of their bottom, the conduction bands have minima at Γ (one valley).", "A null Seebeck coefficient at one doping is where the Fermi level would lie over 0.5 eV beyond the gap, which wasn't calculated.", "The remaining notes are on the crystal's structure and ground state.", "Another structure of this formula, one from the Materials Project in space group P-4m2, lies 6 meV per atom below the crystal."], "on_the_method": {"known_error": "In our only tests with gaps over 1 eV in r²SCAN, on three oxides and TiCoSb, whose gaps reach 2.2 eV, it fell short of all 14 measured coefficients, typically by a third."}}, "run_times": {"this_property": ["r²SCAN+SOC single point with band energies, 4 runs (4 atoms, 144 k-points): from 9 s (bands at 3 k-points) to 19 s (bands at 55 k-points) on 4 vCPUs (AMD EPYC), summing to 62 s.", "BoltzTraP2, band interpolation and Boltzmann transport (4 atoms, 12 bands, 113 irreducible k-points): 17 s on 4 vCPUs (Intel Xeon).", "BoltzTraP2, band interpolation and search for valleys (4 atoms, 12 bands, 113 irreducible k-points): 17 s on 4 vCPUs (Intel Xeon).", "Together these used 6.4 vCPU-minutes."]}}